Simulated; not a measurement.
{"formula": "Cs2MnAuBr6", "space_group": "I4/mmm", "property": "Mössbauer parameters", "of": {"nucleus": "197Au"}, "method": {"name": "r²SCAN+rVV10", "program": "dft", "known_error": "Those of linear gold(I) were 11 to 38% too small, and those of square-planar gold(III) up to 1.9 mm/s off, most of all where the measured one is near zero. These runs use the DFT code's usual PAW data, as the ground state did."}, "notes": ["The hyperfine field rests on the calculated magnetic order, leaves out its orbital and dipolar parts, which can be as large, and isn't given as a value. It has hardly been tested at this nucleus, and may be several times off.", "Spin–orbit coupling is left out, which can move the gradients at and beside Au. In our tests it moved some heavy elements' by next to nothing, and Bi's in Bi₂Se₃ by over half.", "The gradients are those of the magnetic state, whose order, uneven filling of the orbitals or slight distortion can give a site a gradient or an asymmetry that the structure's symmetry forbids.", "The line was fitted to shifts from −1.47 to +2.45 mm/s, so one outside that range may be further off.", "The remaining notes are on the crystal's structure and ground state.", "In our tests on five chlorides and bromides, the gap in r²SCAN with a U was up to 1.5 eV too narrow.", "r²SCAN+U+rVV10 can choose the wrong magnetic order, or give one to a crystal that really has none."], "caution": "The crystal's structure or ground state is in some doubt; see the notes after the results.", "structure": {"cell": {"a": 7.519, "c": 11.29}, "sites": [["Cs", "4d", 0, 0.5, 0.25], ["Mn", "2a", 0, 0, 0], ["Au", "2b", 0, 0, 0.5], ["Br", "4e", 0, 0, 0.2219], ["Br", "8h", 0.2563, 0.2563, 0]], "relaxed_in": "r²SCAN+U+rVV10 (U = 1.7 eV on Mn)", "starting_structure": "a calculated one from the Alexandria database"}, "values": {"sites": {"Au": {"isomer_shift_mm_per_s": null, "quadrupole_splitting_mm_per_s": 0.48, "Vzz_1e21_V_per_m2": 4.51, "asymmetry": 0, "Vzz_axis": "along c", "contact_hyperfine_field_T": null}}}, "ground_state": {"method": "r²SCAN+U+rVV10", "program": "dft", "energy_above_hull_meV_per_atom": 63, "magnetic_order": "ferrimagnetic"}, "notes_on_the_results": {"notes": ["The parameters are for atoms at rest. Velocities are for the γ ray of 77.3 keV. They are calculated without the U, on the structure and in the magnetic order that r²SCAN+U+rVV10 gave. The splitting has the sign of eQVzz, for the ground level's tabulated quadrupole moment Q of +547 mb (Stone, IAEA, INDC(NDS)-0833, 2021).", "At Au the isomer shift comes out as −3.07 mm/s.", "At Au the calculation gives a contact hyperfine field of +184.4 T, counted as positive along the crystal's net spin moment.", "By Löwdin's projections in the DFT code, Au's d orbitals hold 9.61 electrons, and dxy + dx²−y² − (dxz + dyz)/2 − dz² is −0.26, with z along the axis of Vzz. These counts move charge from anions to cations, so they compare only between sites with like neighbours, and to about 0.03 electron. A positive imbalance makes Vzz more positive, but uneven p orbitals, which aren't counted, often outweigh it.", "The isomer shift is against a source in Pt, from the density at the nucleus by a straight line that is fitted to the measured shifts of 12 sites. It misses those by nearly a fifth of their range, so the shift isn't given as a value.", "The remaining notes are on the crystal's structure and ground state.", "The crystal's relaxation moved far from the starting structure."]}, "run_times": {"this_property": ["r²SCAN+rVV10 single point with electric field gradients (40 atoms, 32 k-points, spin-polarised): 92 s on 16 vCPUs (Intel Xeon).", "r²SCAN+rVV10 single point, 2 runs (40 atoms, spin-polarised): 27 s (9 k-points) and 75 s (32 k-points) on 16 vCPUs (Intel Xeon).", "r²SCAN+rVV10 single point (40 atoms, 32 k-points, spin-polarised): 2.9 min on 16 vCPUs (Intel Xeon).", "Together these used 98 vCPU-minutes."]}}